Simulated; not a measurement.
{"formula": "U2RhC2", "space_group": "I4/mmm", "property": "phonon spectrum", "method": {"name": "harmonic phonons by finite displacements in r²SCAN", "program": "The DFT code for the forces and phonopy 4.13 for the interpolation, with our own scripts for the force constants and sums", "known_error": "In our tests on crystals that r²SCAN makes magnetic metals, the highest optical frequency at Γ, without any longitudinal shift, was typically 4% from the measured one and at worst 19% (12 crystals), but it gave a stable ferromagnet (hcp Co) a large imaginary mode in two programs."}, "notes": ["The force constants are from frozen waves at 13 distinct wavevectors, on a superlattice that is at least 13 Å across.", "The electrons are smeared by 0.15 eV, which weakens any anomaly that comes from the Fermi surface.", "The sums over the modes are given whether or not the crystal survives to each temperature, and leave out anharmonicity, thermal expansion, the electrons' part and the spins' part.", "The k-points can move a metal's low modes far: in our tests a denser mesh raised one by half in one metal, and made a large imaginary one real in another.", "The spectrum is that of this magnetic state, and weak moments that the real metal lacks could hide an instability.", "An instability that the Fermi surface causes between the calculated wavevectors could be missed, as could a weak one to a uniform strain.", "The Debye temperature is that of a Debye spectrum with the same mean frequency, and can lie far from the usual one, which rests on the sound waves.", "The dispersion's lines are in the reciprocal axes of the conventional cell, and run from Γ up to the wave that doubles the primitive cell. A point with * is interpolated, which is least sure for the lowest branches, and can make a real mode imaginary.", "Wavevectors q are in the reciprocal axes of the conventional cell.", "The vibrations are calculated without spin–orbit coupling, which can shift them with such heavy atoms.", "The remaining notes are on the crystal's structure and ground state.", "A partly filled 5f shell has several states in r²SCAN, and a calculation can end in one that is up to 0.1 eV per atom above the lowest, with another gap and another ranking of the magnetic orders. In our tests, r²SCAN's volumes for metals with moments on uranium ran from 4% too small to 7% too large. In our tests against measurement, r²SCAN bound uranium's carbides too weakly, by 0.05 to 0.3 eV per atom, and most where they have least carbon.", "DFT can miss strong correlation in the 5f bands of uranium, so the real states at the Fermi level may be quite different.", "r²SCAN can give a metal moments that are too large, or that the real one lacks, and can choose the wrong order."], "caution": "The crystal's structure or ground state is in some doubt; see the notes after the results.", "values": {"has_imaginary_modes": false, "highest_frequency_cm-1": 598, "optical_frequencies_at_gamma_cm-1": [95, 95, 118, 118, 155, 159, 380, 380, 400, 400, 503, 598], "frequencies_at_zone_boundary_cm-1": {"q = (0, 0, 1)": [31, 31, 82, 82, 101, 123, 123, 137, 169, 380, 380, 408, 408, 535, 562], "q = (1/2, 1/2, 0)": [68, 83, 105, 109, 118, 129, 136, 138, 143, 345, 368, 375, 396, 527, 565], "q = (1/2, 0, 1/2)": [71, 88, 99, 99, 102, 117, 150, 161, 170, 351, 379, 384, 398, 534, 556]}, "dispersion_cm-1": {"(ζ, 0, 0)": {"ζ = 0": [0, 0, 0, 95, 95, 118, 118, 155, 159, 380, 380, 400, 400, 503, 598], "ζ = 1/4*": [44, 56, 87, 98, 109, 112, 128, 153, 159, 365, 377, 384, 397, 509, 586], "ζ = 1/2": [76, 90, 92, 94, 104, 124, 149, 156, 173, 351, 379, 384, 399, 534, 556], "ζ = 3/4*": [64, 67, 81, 91, 114, 118, 143, 146, 160, 366, 374, 388, 403, 538, 554], "ζ = 1": [31, 31, 82, 82, 101, 123, 123, 137, 169, 380, 380, 408, 408, 535, 562]}, "(ζ, ζ, 0)": {"ζ = 0": [0, 0, 0, 95, 95, 118, 118, 155, 159, 380, 380, 400, 400, 503, 598], "ζ = 1/8*": [27, 30, 71, 101, 110, 112, 115, 153, 158, 371, 380, 389, 398, 505, 592], "ζ = 1/4": [50, 64, 95, 112, 112, 117, 127, 149, 157, 357, 380, 386, 386, 514, 577], "ζ = 3/8*": [63, 84, 89, 114, 123, 123, 131, 144, 149, 348, 375, 379, 388, 523, 567], "ζ = 1/2": [68, 83, 105, 109, 118, 129, 136, 138, 143, 345, 368, 375, 396, 527, 565]}, "(0, 0, ζ)": {"ζ = 0": [0, 0, 0, 95, 95, 118, 118, 155, 159, 380, 380, 400, 400, 503, 598], "ζ = 1/4*": [10, 10, 34, 93, 93, 119, 119, 156, 159, 380, 380, 401, 401, 506, 594], "ζ = 1/2": [20, 20, 65, 89, 89, 121, 121, 151, 163, 380, 380, 404, 404, 515, 583], "ζ = 3/4*": [28, 28, 84, 84, 90, 123, 123, 142, 167, 380, 380, 407, 407, 527, 570], "ζ = 1": [31, 31, 82, 82, 101, 123, 123, 137, 169, 380, 380, 408, 408, 535, 562]}}, "density_of_states": {"bin_width_cm-1": 40, "percent_of_modes": [1, 10, 26, 21, 2, 0, 0, 0, 5, 18, 3, 0, 2, 7, 5]}, "mean_frequency_cm-1": 240, "mean_frequency_by_element_cm-1": {"U": 115, "Rh": 121, "C": 425}, "debye_temperature_of_the_mean_frequency_K": 461, "widest_gap_cm-1": 172, "branch_groups": [{"branches": 9, "range_cm-1": [0, 173], "kinetic_energy_percent": {"U": 66, "Rh": 33}}, {"branches": 4, "range_cm-1": [345, 413], "kinetic_energy_percent": {"C": 98}}, {"branches": 2, "range_cm-1": [503, 598], "kinetic_energy_percent": {"C": 96}}], "zero_point_energy_meV_per_atom": 44.7, "vibrational_free_energy_meV_per_atom": {"50 K": 44, "100 K": 40, "200 K": 23, "298 K": -3, "600 K": -124, "1000 K": -341}, "vibrational_entropy_J_per_K_mol_atoms": {"50 K": 3.6, "100 K": 10.6, "200 K": 21.6, "298 K": 29.7, "600 K": 45.8, "1000 K": 58.2}, "isochoric_heat_capacity_J_per_K_mol_atoms": {"50 K": 7.1, "100 K": 13.0, "200 K": 18.9, "298 K": 21.6, "600 K": 24.0, "1000 K": 24.6}, "isochoric_specific_heat_at_298_K_J_per_g_K": 0.179, "mean_on_site_force_constant_N_per_m": {"U": 218, "Rh": 120, "C": 134}, "rms_displacement_along_one_axis_at_298_K_Å": {"U": 0.065, "Rh": 0.089, "C": 0.085}, "rms_displacement_along_one_axis_at_0_K_Å": {"U": 0.027, "Rh": 0.04, "C": 0.061}, "rms_displacement_by_axis_at_298_K_Å": {"U": {"c": 0.062, "perpendicular to c": 0.066}, "Rh": {"c": 0.066, "perpendicular to c": 0.099}, "C": {"c": 0.074, "perpendicular to c": 0.089}}}, "structure": {"cell": {"a": 3.476, "c": 12.583}, "sites": [["U", "4e", 0, 0, 0.3541], ["Rh", "2a", 0, 0, 0], ["C", "4e", 0, 0, 0.1702]], "relaxed_in": "r²SCAN", "starting_structure": "a calculated one from the Materials Project"}, "ground_state": {"method": "r²SCAN", "program": "dft", "energy_above_hull_meV_per_atom": 0, "magnetic_order": "ferromagnetic"}, "notes_on_the_results": {"notes": ["The zone's boundary is listed only where a wave doubles the cell. The softest mode there has 95% of its kinetic energy on U, and moves the atoms mostly perpendicular to c.", "The forces are those of its calculated ferromagnetic order at 0 K.", "The remaining notes are on the crystal's structure and ground state.", "The ground state's moments on uranium are the spins alone, without the orbital moments that spin–orbit coupling brings. The real moments on uranium, and their order, may be quite different, and in many such metals they vanish.", "Spin–orbit coupling takes the ground state's density of states at the Fermi level from 0.71 to 1.13 per eV per atom. So large a change may come from a sharp peak, and is then unreliable."]}, "run_times": {"this_property": ["r²SCAN single point (5 atoms, 1,600 k-points, spin-polarised): 1.7 min on 4 vCPUs (Intel Xeon).", "r²SCAN single point, 55 runs (spin-polarised): from 85 s (5 atoms, 1,600 k-points) to 26 min (20 atoms, 400 k-points) on 16 vCPUs, summing to 10 h.", "phonopy, phonon spectrum and thermal properties from given force constants (5 atoms): 1 s on 4 vCPUs (Intel Xeon).", "phonopy, phonon density of states from given force constants (5 atoms): 2 s on 4 vCPUs (Intel Xeon).", "phonopy, phonon dispersion from given force constants (5 atoms): 1 s on 4 vCPUs (Intel Xeon).", "Together these used 166 vCPU-hours."]}}